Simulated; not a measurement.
{"formula": "SrBiO2(NO3)", "space_group": "Cm", "property": "band gap", "method": {"name": "HSE06, without phonons or spin–orbit coupling, but for the values that name the coupling", "program": "dft", "known_error": "In our tests on 150 semiconductors to which it gave 1 to 4 eV, HSE06 missed the measured gap by 0.3 eV on average, and was up to about 1 eV too narrow in ionic ones."}, "notes": ["HSE06's band edges were sought on its k-mesh, at points where the ground state's bands lie at or near their edges, and where its own levels pointed to a narrower gap. So a place that symmetry doesn't fix is usually taken from those bands, and is only rough.", "The change that spin–orbit coupling makes to the gap is from HSE06 made self-consistent with it.", "Coordinates of k are in the reciprocal axes of the conventional cell."], "caution": "The crystal's structure or ground state is in some doubt; see the notes after the results.", "values": {"band_gap_eV": 3.27, "gap_type": "indirect", "valence_top_at": "zone-boundary point k = (0, 0, 0.5)", "conduction_bottom_at": "Γ", "least_direct_gap_eV": 3.51, "least_direct_gap_at": "near k = (0.04, 0, 0.28)", "band_gap_with_spin_orbit_eV": 3.27, "least_direct_gap_with_spin_orbit_eV": 3.5}, "structure": {"cell": {"a": 5.688, "b": 14.469, "c": 5.83, "beta": 89.49}, "sites": [["Sr", "4b", 0, 0.1569, 0], ["Bi", "4b", -0.0013, 0.3187, 0.5029], ["N", "2a", 0.4791, 0, 0.9708], ["N", "2a", 0.9818, 0, 0.4744], ["O", "2a", 0.2828, 0, 0.8747], ["O", "2a", 1.0501, 0, 0.2674], ["O", "4b", 0.075, 0.4246, 1.0183], ["O", "4b", 0.2474, 0.2484, 0.2722], ["O", "4b", 0.2476, 0.2493, 0.7328], ["O", "4b", 0.4477, 0.4249, 0.5736]], "relaxed_in": "r²SCAN", "starting_structure": "a calculated one from the Materials Project"}, "ground_state": {"method": "r²SCAN", "program": "dft", "energy_above_hull_meV_per_atom": 0, "band_gap_eV": 2.37, "band_gap_with_spin_orbit_eV": 2.39, "magnetic_order": "none"}, "notes_on_the_results": {"notes": ["The remaining notes are on the crystal's structure and ground state.", "The crystal's relaxation moved far from the starting structure.", "Learned potentials relaxed some other structures of this formula and put them higher, and DFT didn't calculate them, so one may still be lower."]}, "run_times": {"this_property": ["HSE06 single point with band energies, 2 runs (16 atoms): 25 s (20 k-points, bands at 2 k-points) and 35 s (36 k-points, bands at 5 k-points) on 16 vCPUs (AMD EPYC).", "HSE06+SOC single point with band energies (16 atoms, 20 k-points, bands at 2 k-points): 2.3 min on 16 vCPUs (AMD EPYC).", "Together these used 53 vCPU-minutes."]}}